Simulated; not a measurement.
{"formula": "Sr8PtAgAu2", "space_group": "P2/m", "property": "Bader charges", "method": {"name": "r²SCAN, with Bader's analysis of the density", "program": "our DFT code", "known_error": "In our tests on over 100 crystals, our DFT code's and VASP's mean charges of an element differed by 0.01 e in the median, and by about 0.3 e at most, in perchlorates, where our DFT code's match a calculation with all the electrons."}, "notes": ["A Bader charge is not an oxidation state: in a salt it's usually smaller, and in an alloy it also counts how the atoms share the space.", "Our own script averages the atoms' charges, and gives any maximum of the density on a bond between two like atoms of a non-metal or metalloid to those atoms.", "Electrons between the atoms, as in an electride, count as an atom's unless the density has a maximum there.", "The values leave out spin–orbit coupling."], "structure": {"cell": {"a": 7.256, "b": 9.106, "c": 7.492, "beta": 90.18}, "sites": [["Sr", "2m", 0.2603, 0, 0.6835], ["Sr", "2n", 0.2734, 0.5, 0.6675], ["Sr", "4o", 0.2291, 0.2366, 0.1731], ["Pt", "1a", 0, 0, 0], ["Ag", "1b", 0, 0.5, 0], ["Au", "2l", 0.5, 0.2446, 0.5]], "relaxed_in": "r²SCAN", "starting_structure": "a calculated one from the Alexandria database"}, "values": {"mean_charges_e": {"Sr": 1.15, "Pt": -2.54, "Ag": -2.04, "Au": -2.3}, "mean_basin_volumes_Å3": {"Sr": 30.5, "Pt": 60.1, "Ag": 63.1, "Au": 63.9}}, "ground_state": {"method": "r²SCAN", "program": "our DFT code", "energy_above_hull_meV_per_atom": 21, "magnetic_order": "none"}, "run_times": {"this_property": ["Our DFT code, r²SCAN single point with Bader charges (12 atoms, 200 k-points): 30 s on 16 vCPUs (AMD EPYC)."]}}